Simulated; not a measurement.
{"formula": "CoAsO2Cl", "space_group": "P2_1/m", "property": "electric field gradients and quadrupole couplings", "method": {"name": "r²SCAN+U (U = 2.3 eV on Co)", "program": "dft", "known_error": "In our tests on 74 crystals, none a known magnet or with a U, 83 quadrupole couplings lay typically 10% from the measured ones, but small ones can be far off, and in four salts with nearly degenerate d orbitals Fe's Mössbauer splittings were mostly 1.6 to 3 times too large."}, "notes": ["The gradients are for atoms at rest. Vzz is the tensor's principal value of largest size. A coupling is the size of eQVzz/h, for the isotope's tabulated quadrupole moment Q (Stone, IAEA, INDC(NDS)-0833, 2021). A site's number counts its element's sites in the structure's order.", "The gradients are those of the magnetic state, whose order, uneven filling of the orbitals or slight distortion can give a site a gradient or an asymmetry that the structure's symmetry forbids. Where it makes a site's atoms differ, the largest is given. An NQR line leaves out the hyperfine field of that order, which would split it.", "The remaining notes are on the crystal's structure and ground state.", "In our tests on oxides, the gap in r²SCAN with a U missed measured ones by 0.5 eV on average, and was about as often too wide as too narrow.", "r²SCAN+U can choose the wrong magnetic order, or give one to a crystal that really has none."], "caution": "The crystal's structure or ground state is in some doubt; see the notes after the results.", "structure": {"cell": {"a": 5.82, "b": 3.748, "c": 6.997, "beta": 104.55}, "sites": [["Co", "2e", 0.1914, 0.25, 0.44], ["As", "2e", 0.1567, 0.25, 0.9035], ["O", "2e", 0.9628, 0.25, 0.0853], ["O", "2e", 0.9785, 0.25, 0.65], ["Cl", "2e", 0.5422, 0.25, 0.3213]], "relaxed_in": "r²SCAN+U (U = 2.3 eV on Co)", "starting_structure": "a calculated one from the Open Quantum Materials Database"}, "values": {"sites": {"Co": {"Vzz_1e21_V_per_m2": 6.78, "asymmetry": 0.35, "isotope": "59Co", "quadrupole_coupling_size_MHz": 68.9, "highest_NQR_line_MHz": 14.6}, "As": {"Vzz_1e21_V_per_m2": -24.4, "asymmetry": 0.45, "isotope": "75As", "quadrupole_coupling_size_MHz": 184, "highest_NQR_line_MHz": 95.0}, "O1": {"Vzz_1e21_V_per_m2": -7.52, "asymmetry": 0.4, "isotope": "17O", "quadrupole_coupling_size_MHz": 4.65, "highest_NQR_line_MHz": 1.36}, "O2": {"Vzz_1e21_V_per_m2": 7.66, "asymmetry": 0.15, "isotope": "17O", "quadrupole_coupling_size_MHz": 4.74, "highest_NQR_line_MHz": 1.42}, "Cl": {"Vzz_1e21_V_per_m2": 5.91, "asymmetry": 0.54, "Vzz_axis": "along a", "isotope": "35Cl", "quadrupole_coupling_size_MHz": 11.7, "highest_NQR_line_MHz": 6.11}}}, "ground_state": {"method": "r²SCAN+U", "program": "dft", "energy_above_hull_meV_per_atom": 88, "magnetic_order": "antiferromagnetic"}, "notes_on_the_results": {"notes": ["By Löwdin's projections, Cl's p orbital along the axis of Vzz holds 1.82 electrons, and the two across it 1.90 each on average. These counts move charge from anions to cations, so they compare only between sites with like neighbours, and to about 0.03 electron. In our tests an imbalance of under 0.2 electron followed the gradient poorly.", "The remaining notes are on the crystal's structure and ground state.", "The electrons with a U may settle in several states, and this is the lowest that a search found in this cell."]}, "run_times": {"this_property": ["r²SCAN+U single point with electric field gradients (20 atoms, 144 k-points, spin-polarised): 64 s on 16 vCPUs (Intel Xeon).", "r²SCAN+U single point (20 atoms, 144 k-points, spin-polarised): 23 s on 16 vCPUs (AMD EPYC).", "Together these used 23 vCPU-minutes."]}}